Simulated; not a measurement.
{"formula": "CdSiP2", "space_group": "I-42d", "property": "the elastic constants, and the bulk, shear and Young's moduli, in a hybrid", "method": {"name": "small strains in a hybrid, starting from the crystal as relaxed in HSEsol", "program": "dft", "run_in": "HSEsol", "as_run": ["The DFT code strained the relaxed crystal in HSEsol. Its stresses are corrected for a coarse k-mesh by runs of r²SCAN."], "in_general": "The crystal is strained slightly along each independent direction, in the hybrid that relaxed it and its own magnetic order. Each cell's atoms are relaxed on a coarse k-mesh, and r²SCAN's change of stress on a fine one corrects for that, except in a magnetic or correlated insulator, or where a strain nearly closes r²SCAN's gap. The moduli are Hill's means at 0 K. The DFT code relaxes the crystal and each strained cell's atoms, and gives the stresses. Our own scripts combine them and fit the constants."}, "notes": ["The DFT code strained the relaxed crystal in HSEsol. Its stresses are corrected for a coarse k-mesh by runs of r²SCAN."], "structure": {"cell": {"a": 5.638, "c": 10.447}, "sites": [["Cd", "4a", 0, 0, 0], ["Si", "4b", 0, 0, 0.5], ["P", "8d", 0.2944, 0.25, 0.125]], "relaxed_in": "HSEsol", "starting_structure": "a calculated one from the Open Quantum Materials Database"}, "values": {"bulk_modulus_in_GPa": 89, "shear_modulus_in_GPa": 45, "Young's_modulus_in_GPa": 115}, "notes_on_the_results": {"notes": ["Elastic constants in GPa (atoms relaxed under strains of about 1%, x along a and y in the plane of a and b): C₁₁ = 135, C₁₂ = 64.7, C₁₃ = 71.4, C₃₃ = 118, C₄₄ = 59.7, C₆₆ = 57.4.", "A polycrystal, by Hill's mean: bulk modulus 89.1 GPa, shear modulus 44.6 GPa, Young's modulus 115 GPa, Poisson's ratio 0.29.", "Held at the hybrid's lattice and not its own, and with its atoms relaxed, r²SCAN gives a bulk modulus of 92.1 GPa and a shear modulus of 42.9 GPa."]}, "run_times": {"this_calculation": ["r²SCAN relaxation in a fixed cell for the elastic constants, 3 runs (8 atoms, 5×5×5 k-mesh): from 13 s (3 steps) to 18 s (4 steps) on 4 vCPUs (Intel Xeon), summing to 49 s.", "r²SCAN relaxation in a fixed cell for the elastic constants, 2 runs (8 atoms, 5×5×5 k-mesh, 5 steps): 7 to 11 s each on 16 vCPUs (AMD EPYC).", "HSEsol relaxation in a fixed cell for the elastic constants, 4 runs (8 atoms, 32 k-points, 3 steps): 62 s to 1.7 min each on 16 vCPUs (AMD EPYC), summing to 4.8 min.", "r²SCAN single point for the elastic constants, 8 runs (8 atoms): from 6 s (32 k-points) to 11 s (5×5×5 k-mesh) on 4 vCPUs (Intel Xeon), summing to 66 s.", "Together these used 90 vCPU-minutes."]}}